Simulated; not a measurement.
{"formula": "CrMoO4", "space_group": "I4_1md", "property": "orbital make-up of the electronic states", "method": {"name": "r²SCAN+U (U = 1 eV on Cr and 2.7 eV on Mo), with Löwdin's projections of the states", "program": "our DFT code", "known_error": "In our tests on eleven compounds of Cr to Ni, VASP's U, which acts on other orbitals than our DFT code's, gave the d states 1 to 9 points more of the valence edge, in one made the lowest empty state another band's, and moved the d states' centre up by up to 0.4 eV and the anion's p down by up to 0.6 in the five where those were compared, while another choice of orbitals often changes a share by 10 to 60% of itself."}, "notes": ["Our DFT code projects the states on free atoms' orbitals, made orthogonal by Löwdin's method, and our own script averages over energy, so counts and shares are approximate.", "A shell's centre is the mean energy of the middle 80% of its filled states, over all its element's atoms, and its marks are the means around their 10% and 90% points. Its count includes its share of the bonds, so a formally empty shell has one too.", "What a shell has below the lowest energy that is counted, as in the 2s bands of N, O and F, is left out, so its count can be short.", "Energies are from the valence-band top, and states are counted down to −12 eV. A shell may have gaps between its marks, so its centre is a mean and needn't be a level. Weight in a distant band can pull a mark far out, and the centre too.", "The U lowers the filled states of the shell that it acts on and raises the empty ones, so these figures depend on its size.", "The shares of the highest filled and the lowest empty state are means over any states that are degenerate with them. Those within 0.3 eV can differ, since a flatter band nearby can outweigh that state.", "The rest of the states lies in shells that aren't named, such as most elements' outer s, or in no orbital, as between the atoms. Most metals' empty p shells aren't projected on, so their neighbours' counts and shares take in part of that weight.", "The remaining notes are on the crystal's structure and ground state.", "The gap in r²SCAN+U may be too narrow, but a U on Mo or W can also open a gap in a crystal that is really a metal.", "r²SCAN+U can choose the wrong magnetic order, or give one to a crystal that really has none."], "caution": "The crystal's structure or ground state is in some doubt; see the notes after the results.", "structure": {"cell": {"a": 6.424, "c": 6.166}, "sites": [["Cr", "4a", 0, 0, 0], ["Mo", "4a", 0, 0, 0.485], ["O", "8b", 0, 0.193, 0.2477], ["O", "8b", 0, 0.2039, 0.7603]], "relaxed_in": "r²SCAN+U (U = 1 eV on Cr and 2.7 eV on Mo)", "starting_structure": "a calculated one from the Alexandria database"}, "values": {"filled_shells": {"Cr 3d": {"electrons_per_atom": 4.0, "centre_eV": -2.66, "lower_mark_eV": -5.9, "upper_mark_eV": -0.5}, "Mo 4d": {"electrons_per_atom": 3.5, "centre_eV": -4.57, "lower_mark_eV": -6.9, "upper_mark_eV": -0.9}, "O 2p": {"electrons_per_atom": 4.9, "centre_eV": -4.02, "lower_mark_eV": -6.3, "upper_mark_eV": -1.8}}, "shares_within_0.3_eV_of_the_valence_band_top_percent": {"Cr 3d": 44, "O 2p": 42, "Mo 4d": 11, "the rest": 3}, "shares_within_0.3_eV_of_the_conduction_band_bottom_percent": {"Mo 4d": 60, "O 2p": 31, "Cr 3d": 5, "the rest": 4}, "shares_of_the_highest_filled_state_percent": {"Cr 3d": 52, "O 2p": 45, "the rest": 3}, "shares_of_the_lowest_empty_state_percent": {"Mo 4d": 68, "O 2p": 28, "Cr 3d": 1, "the rest": 3}, "other_spins_edge_below_the_valence_band_top_eV": 1.2, "other_spins_edge_above_the_conduction_band_bottom_eV": 0.85, "top_and_bottom_have_opposite_spins": false}, "ground_state": {"method": "r²SCAN+U", "program": "our DFT code", "energy_above_hull_meV_per_atom": 0, "magnetic_order": "ferromagnetic"}, "notes_on_the_results": {"notes": ["The remaining notes are on the crystal's structure and ground state.", "The electrons with a U may settle in several states, and this is the lowest that a search found in this cell."]}, "run_times": {"this_property": ["Our DFT code, r²SCAN+U single point with density of states (12 atoms, 6×6×6 k-mesh, 13×13×13 k-mesh for the density of states, spin-polarised): 49 s on 16 vCPUs (AMD EPYC)."]}}